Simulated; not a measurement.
{"formula": "(NH4)2NaRh(NO2)6", "space_group": "Fm-3", "property": "orbital make-up of the electronic states", "method": {"name": "r²SCAN, with Löwdin's projections of the states", "program": "our DFT code", "known_error": "In our tests on 61 crystals, our DFT code and VASP agreed within 0.05 eV on a centre and 1 point on a share nine times in ten, but another choice of orbitals often changes a share by 10 to 60% of itself, and typically moves a centre by 0.1 eV, or by 0.3 for an early metal's d and 0.7 for a metal's p."}, "notes": ["Our DFT code projects the states on free atoms' orbitals, made orthogonal by Löwdin's method, and our own script averages over energy, so counts and shares are approximate.", "A shell's centre is the mean energy of the middle 80% of its filled states, over all its element's atoms, and its marks are the means around their 10% and 90% points. Its count includes its share of the bonds, so a formally empty shell has one too.", "What a shell has below the lowest energy that is counted, as in the 2s bands of N, O and F, is left out, so its count can be short.", "Energies are from the valence-band top, and states are counted down to −12 eV. A shell may have gaps between its marks, so its centre is a mean and needn't be a level. Weight in a distant band can pull a mark far out, and the centre too.", "The shares of the highest filled and the lowest empty state are means over any states that are degenerate with them. Those within 0.3 eV can differ, since a flatter band nearby can outweigh that state.", "The rest of the states lies in shells that aren't named, such as most elements' outer s, or in no orbital, as between the atoms. Most metals' empty p shells aren't projected on, so their neighbours' counts and shares take in part of that weight.", "The remaining notes are on the crystal's structure and ground state.", "In our tests on compounds of Rh, Ir, Pd, Pt or Au with oxygen or a halogen, the gap in r²SCAN was typically 30 to 50% narrower than HSE06's, which may itself be too wide."], "structure": {"cell": {"a": 10.509}, "sites": [["Na", "4a", 0, 0, 0], ["Rh", "4b", 0.5, 0.5, 0.5], ["N", "8c", 0.25, 0.25, 0.25], ["N", "24e", 0.3039, 0, 0], ["H", "32f", 0.306, 0.306, 0.306], ["O", "48h", 0, 0.1018, 0.2451]], "relaxed_in": "r²SCAN", "starting_structure": "a calculated one from the Materials Project"}, "values": {"filled_shells": {"Rh 4d": {"electrons_per_atom": 7.7, "centre_eV": -2.15, "lower_mark_eV": -7.4, "upper_mark_eV": -0.8}, "N 2p": {"electrons_per_atom": 3.0, "centre_eV": -7.49, "lower_mark_eV": -9.1, "upper_mark_eV": -5.4}, "H 1s": {"electrons_per_atom": 0.4, "centre_eV": -8.13, "lower_mark_eV": -8.5, "upper_mark_eV": -7.1}, "O 2p": {"electrons_per_atom": 4.4, "centre_eV": -3.58, "lower_mark_eV": -8.3, "upper_mark_eV": -0.6}}, "shares_within_0.3_eV_of_the_valence_band_top_percent": {"O 2p": 73, "N 2p": 15, "the rest": 12}, "shares_within_0.3_eV_of_the_conduction_band_bottom_percent": {"O 2p": 51, "N 2p": 44, "H 1s": 1, "the rest": 3}, "shares_of_the_highest_filled_state_percent": {"O 2p": 73, "N 2p": 15, "the rest": 11}, "shares_of_the_lowest_empty_state_percent": {"O 2p": 50, "N 2p": 44, "H 1s": 2, "the rest": 4}}, "ground_state": {"method": "r²SCAN", "program": "our DFT code", "energy_above_hull_meV_per_atom": 185, "magnetic_order": "none"}, "run_times": {"this_property": ["Our DFT code, r²SCAN single point with density of states (30 atoms, 4×4×4 k-mesh, 9×9×9 k-mesh for the density of states): 14 s on 16 vCPUs (AMD EPYC)."]}}